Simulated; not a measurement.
{"fragment": "SiH2OC(CF3)(CHC(CF3)(O))", "formula": "SiC5H3O2F6", "face": "Rh(100)", "about": "Part of a network of reactions for the thermal atomic layer deposition of Rh on itself. The slab was cut from the crystal at rev-vdW-DF2's lattice (a = 3.811 Å), and is 7.6 Å thick, with its lowest 60% of atoms held. In rev-vdW-DF2 its surface energy is 14% above that of the lowest face that was tried, (111). In rev-vdW-DF2's tests of this slab with Cl, CO and an adatom, a finer k-mesh than the energies' moved an energy of adsorption by up to 0.01 eV (0.6%), a wider cell (where the site was the same) by 0.007 eV (0.4%), and more held layers by 0.02 eV (1.1%), where the percentages are of those energies' mean size.", "method": "Plane-wave PAW DFT. rev-vdW-DF2 made the structures and vibrations, from starts that learned potentials proposed, and r²SCAN+rVV10, optB88-vdW and RPBE are single points on those structures. optB88-vdW is close kin to rev-vdW-DF2, so their agreement shows little, and RPBE has no dispersion, so it binds large fragments too weakly. A star marks what is adsorbed. Each fragment is alone in its cell on a clean face, where a film that grows is crowded and rough. Energies are electronic, with no zero-point energy unless they say so. The slab is Rh125, with its lowest 75 atoms held, in a cell of 1.82 nm² by 25 Å, with a dipole correction. Its k-mesh is 2×2 shifted for structures and 3×3 shifted for energies, which are extrapolated from a Gaussian smearing of 0.2 eV. Each energy had a search for lower electronic states. rev-vdW-DF2's also tested for a magnet, and the other methods have spin only where it found one. Free molecules and solids were relaxed in rev-vdW-DF2 too, in cells and meshes of their own, and each method has one cutoff for them and the slab. Atoms count as bonded within 1.22 times the sum of their covalent radii plus 0.1 Å, and hollows of different stacking aren't told apart. Wavenumbers are with the slab held still, so by the reduced mass the stretch of a bond to one of its atoms is too low, by up to about half where that atom is much the lighter.", "search": "The learned potential PET-MAD relaxed 112 starts, which were made by docking it at random sites. It then tried 96 changes to the lowest. Another learned potential relaxed 144 more starts. DFT relaxed 3 of the proposed structures.", "known_errors": ["Against 9 binding energies of H, O and small molecules on Ru, Rh and Ir, derived from measurements, the mean absolute error was 0.33 eV (29% of the mean size) in rev-vdW-DF2, 0.49 (43%) in r²SCAN+rVV10, 0.33 (29%) in optB88-vdW and 0.29 (25%) in RPBE. In rev-vdW-DF2, all of them were too strong. RPBE's error is mostly that of NH₃ and two alkanes, which it binds too weakly or not at all. In rev-vdW-DF2, 7 differences between them of over 0.2 eV (0.61 on average) were 25% off, and 100% had the right sign. So rev-vdW-DF2 missed our pass mark (0.2 eV and 25%, with differences under 50% off and 85% right in sign). Trends between faces are barely tested. No measured case had a halogen, a precursor or a large ligand, or was on Mo or a compound.", "A random 75 early fragments were searched again, about three times as hard and from another seed. In rev-vdW-DF2 that found a state over 0.1 eV lower (3% of a mean formation energy) in 6 of them, by at most 0.8 eV. The larger ones among them had had about 50 to 65 starts on PET-MAD, where later ones have 112."], "first_starts_that_became_something_else_on_PET-MAD": {"SiHOC(CF3)(CHC(CF3)(O))* + H*": 54, "SiOC(CF3)(CHC(CF3)(O))* + 2 H*": 18, "cyclo[C(CF3)(CHC(CF3)(O))OSi]* + 2 H*": 17, "hfac* + SiH* + H*": 9, "others": 13}, "formation_energy_eV": {"reaction": "2 H2O(g) + 5 CH4(g) + SiH4(g) + 6 HF(g) → SiH2OC(CF3)(CHC(CF3)(O))* + 15.5 H2(g)", "rev-vdW-DF2": 6.2, "r²SCAN+rVV10": 6.26, "optB88-vdW": 5.92, "RPBE": 10.24, "range": "4.32 eV, 60% of their mean size (0.34 eV without RPBE)", "signs": "agree"}, "in_rev-vdW-DF2": {"bonded": "O to 1 Rh (×2); C to 1 Rh (×2); C to 2 Rh; Si to 2 Rh", "bonds_to_the_slab_Å": {"O1–Rh(s)": [2.01], "C2–Rh(s)": [2.15], "C3–Rh(s)": [2.37, 2.37], "C5–Rh(s)": [2.08], "O6–Rh(s)": [2.38], "Si7–Rh(s)": [2.34, 2.72]}, "own_bonds_Å": {"O1–C2": 1.33, "C2–C3": 1.46, "C3–C5": 1.46, "C5–O6": 1.39, "O6–Si7": 1.77, "Si7–H8": 1.5, "Si7–H9": 1.5, "C5–C10": 1.54, "C10–F11": 1.35, "C10–F12": 1.36, "C10–F13": 1.35, "C2–C14": 1.54, "C14–F15": 1.35, "C14–F16": 1.36, "C14–F17": 1.36}, "bader_charge_e": -0.43, "bader_charges_e": {"O1": -0.97, "C2": 0.62, "C3": -0.11, "C5": 0.48, "O6": -1.24, "Si7": 2.26, "C10": 1.74, "F11": -0.61, "F12": -0.64, "F13": -0.64, "C14": 1.74, "F15": -0.61, "F16": -0.64, "F17": -0.64}, "work_function_eV": {"clean": 5.37, "with_it": 5.53}, "d_band_centre_of_the_bonded_atoms_when_clean_eV": -1.69, "largest_move_of_a_slab_atom_Å": 0.12, "wavenumbers_cm-1": "36 46 56 59 62 73 93 126 146 187 212 214 252 275 280 298 306 366 381 396 416 458 476 507 517 544 583 618 645 666 679 720 743 777 822 895 907 968 1006 1056 1068 1086 1094 1157 1189 1192 1252 1380 2099 2122 3084", "poses_and_their_eV_above_it_on_the_structures_mesh": [["O to 1 Rh (×2); C to 1 Rh (×2); C to 2 Rh; Si to 2 Rh", 0.0], ["O to 2 Rh; C to 1 Rh (×2); C to 2 Rh; Si to 1 Rh", 0.07]], "structure_Å": "O1 0.00 0.00 1.99; C2 -0.01 -1.33 2.08; C3 -1.23 -2.13 2.04; H4 -1.11 -3.14 2.42; C5 -2.61 -1.64 2.11; O6 -2.81 -0.28 2.26; Si7 -4.30 0.67 2.15; H8 -3.76 1.96 2.67; H9 -5.24 0.12 3.17; C10 -3.49 -2.46 3.07; F11 -3.31 -2.04 4.34; F12 -4.82 -2.35 2.80; F13 -3.20 -3.78 3.03; C14 1.06 -1.84 3.06; F15 0.75 -1.44 4.32; F16 2.29 -1.35 2.78; F17 1.15 -3.19 3.08; Rh(s) 0.14 0.53 0.06; Rh(s) 0.14 -2.19 0.11; Rh(s) -2.61 -2.23 0.11; Rh(s) -2.59 0.54 0.03; Rh(s) -5.27 0.52 0.02"}, "doubts": ["Some of these results are doubtful; see the notes after them."], "notes_on_the_results": {"doubts": ["In DFT 1 of its 3 starts didn't stay whole, and the lowest of those became SiHOC(CF3)(CHC(CF3)(O))* + H*, so this minimum may be a high and short-lived one, whose energy is no guide to how strongly the face binds it."]}, "run_times": ["a search for a fragment's poses with the learned potential PET-MAD (142 atoms): 1,912 s on 16 vCPUs (AMD EPYC).", "relaxations with a learned potential, and not DFT (142 atoms): 54 s on one shared H100.", "rev-vdW-DF2 relaxation of a slab, 4 runs (125 to 142 atoms): 209 to 2,211 s each on 16 vCPUs (AMD EPYC, Intel Xeon).", "a run of the DFT code that needed more memory, 3 runs (125 to 142 atoms): 334 to 912 s each on 16 vCPUs (AMD EPYC, Intel Xeon).", "rev-vdW-DF2 single point on a slab, with a search for lower electronic states, 3 runs (125 to 142 atoms): 474 to 1,073 s each on 32 vCPUs (AMD EPYC, Intel Xeon).", "r²SCAN+rVV10 single point on a slab, with a search for lower electronic states, 2 runs (125 to 142 atoms): 561 to 2,442 s each on 16 vCPUs (Intel Xeon).", "optB88-vdW single point on a slab, with a search for lower electronic states, 2 runs (125 to 142 atoms): 151 to 246 s each on 16 vCPUs (AMD EPYC).", "RPBE single point on a slab, with a search for lower electronic states, 2 runs (125 to 142 atoms): 167 to 285 s each on 16 vCPUs (AMD EPYC, Intel Xeon).", "rev-vdW-DF2 single point on a slab, with a search for lower electronic states (125 atoms): 210 s on 16 vCPUs (Intel Xeon).", "rev-vdW-DF2 force constants of an adsorbate by finite differences in the DFT code, 3 runs (142 atoms): 1,964 to 3,911 s each on 16 vCPUs (AMD EPYC, Intel Xeon)."]}